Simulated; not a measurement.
{"formula": "Tl5SbSe4", "space_group": "C2/m", "property": "Mössbauer parameters", "of": {"nucleus": "121Sb"}, "method": {"name": "r²SCAN+rVV10", "program": "dft", "known_error": "In our tests its isomer shifts missed 16 measured ones by 0.5 mm/s on average, and its quadrupole couplings missed 83 measured ones of various elements, three of them Sb's, by 10% in the median."}, "notes": ["The parameters are for atoms at rest. Velocities are for the γ ray of 37.13 keV. The coupling is eQVzz, for the ground level's tabulated quadrupole moment Q of −543 mb (Stone, IAEA, INDC(NDS)-0833, 2021).", "The isomer shift is against InSb, from the density at the nucleus by a straight line that is fitted to the measured shifts of 16 sites. In our tests that line put InSb itself at +0.47 mm/s, and not at zero. How well it ranks similar crystals hasn't been tested.", "Spin–orbit coupling is left out, which can move the gradients at and beside Tl and Sb. In our tests it moved some heavy elements' by next to nothing, and Bi's in Bi₂Se₃ by over half.", "The remaining notes are on the crystal's structure and ground state.", "The ground state's two gaps alone don't show whether spin–orbit coupling has inverted the bands.", "With spin–orbit coupling a gap in r²SCAN+rVV10 is usually too narrow, unless the bands are inverted, so it needn't be nearer the real one than the gap without."], "caution": "The crystal's structure or ground state is in some doubt; see the notes after the results.", "values": {"sites": {"Sb": {"isomer_shift_mm_per_s": -7.8, "quadrupole_coupling_mm_per_s": 0.54, "Vzz_1e21_V_per_m2": -1.23, "asymmetry": 0.5, "Vzz_axis": "at 71° to its shortest bond (to Se)"}}}, "structure": {"cell": {"a": 18.423, "b": 4.259, "c": 8.379, "beta": 113.84}, "sites": [["Tl", "2a", 0, 0, 0], ["Tl", "4i", 0.2951, 0, 0.1849], ["Tl", "4i", 0.3484, 0, 0.7226], ["Sb", "2c", 0, 0, 0.5], ["Se", "4i", 0.1607, 0, 0.5335], ["Se", "4i", 0.4635, 0, 0.2439]], "relaxed_in": "r²SCAN+rVV10", "starting_structure": "a calculated one from the Alexandria database"}, "ground_state": {"method": "r²SCAN+rVV10", "program": "dft", "energy_above_hull_meV_per_atom": 34, "magnetic_order": "none"}, "notes_on_the_results": {"notes": ["By Löwdin's projections, Sb's valence shell holds 1.94 s and 2.38 p electrons, of which the p orbital along the axis of Vzz holds 0.80 electrons, and the two across it 0.79 each on average. These counts move charge from anions to cations, so they compare only between sites with like neighbours, and to about 0.03 electron. In our tests an imbalance of under 0.2 electron followed the gradient poorly. In a few test crystals an s electron was worth about −19 mm/s of shift, and a p electron +1.", "The remaining notes are on the crystal's structure and ground state.", "In r²SCAN+rVV10, a gap as narrow as this crystal's is often half the real one, or less."]}, "run_times": {"this_property": ["r²SCAN+rVV10 single point with electric field gradients (10 atoms, 135 k-points): 14 s on 16 vCPUs (Intel Xeon).", "r²SCAN+rVV10 single point (10 atoms, 135 k-points): 15 s on 16 vCPUs (Intel Xeon).", "Together these used 7.7 vCPU-minutes."]}}